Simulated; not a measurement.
{"formula": "CsIr2Sb2", "space_group": "I4/mmm", "property": "Bader charges", "method": {"name": "r²SCAN+rVV10, with Bader's analysis of the density", "program": "our DFT code", "known_error": "In our tests on over 100 crystals, our DFT code's and VASP's mean charges of an element differed by 0.01 e in the median, and by about 0.3 e at most, in perchlorates, where our DFT code's match a calculation with all the electrons."}, "notes": ["A Bader charge is not an oxidation state: in a salt it's usually smaller, and in an alloy it also counts how the atoms share the space.", "Our own script averages the atoms' charges, and gives any maximum of the density on a bond between two like atoms of a non-metal or metalloid to those atoms.", "Electrons between the atoms, as in an electride, count as an atom's unless the density has a maximum there.", "The values leave out spin–orbit coupling."], "values": {"mean_charges_e": {"Cs": 0.71, "Ir": -0.66, "Sb": 0.31}, "mean_basin_volumes_Å3": {"Cs": 35.0, "Ir": 22.6, "Sb": 28.1}}, "structure": {"cell": {"a": 4.166, "c": 15.716}, "sites": [["Cs", "2a", 0, 0, 0], ["Ir", "4d", 0, 0.5, 0.25], ["Sb", "4e", 0, 0, 0.3481]], "relaxed_in": "r²SCAN+rVV10", "starting_structure": "a calculated one, made by putting other elements into a structure from the Materials Project or the Crystallography Open Database and relaxing it with the learned potential PET-OMat"}, "ground_state": {"method": "r²SCAN+rVV10", "program": "our DFT code", "energy_above_hull_meV_per_atom": 11, "magnetic_order": "none"}, "run_times": {"this_property": ["Our DFT code, r²SCAN+rVV10 single point with Bader charges (5 atoms, 800 k-points): 8 s on 4 vCPUs (AMD EPYC)."]}}